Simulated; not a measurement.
{"formula": "CsLiMoO4", "space_group": "F-43m", "property": "refractive index and optical absorption", "method": {"name": "r²SCAN by independent particles, moved to HSE06's gap, without excitons, local fields, phonons or spin–orbit coupling", "program": "dft", "known_error": "In our tests on 54 crystals with direct gaps over 1.2 eV, it missed the refractive index measured below the gap by 3% on average, while Abbe numbers were about a quarter too high, and absorption near the edge was often only half the measured."}, "notes": ["The onsets share the error of HSE06's gap. In our tests on 35 oxides of early transition metals to which it gave over 4 eV, HSE06's gap was always wider than the measured one, mostly an edge of absorption, by 1.0 eV on average.", "The remaining notes are on the crystal's structure and ground state.", "A real form can lie above another if it is made at high pressure or temperature. DFT can also misrank two forms, as r²SCAN puts rutile above anatase, and hcp Co above bcc.", "In a wide-gap oxide of Ti, V, Nb, Ta, Mo or W, the gap in r²SCAN is typically 0 to 15% below the measured edge of absorption, by our tests."], "caution": "The crystal's structure or ground state is in some doubt; see the notes after the results.", "structure": {"cell": {"a": 8.415}, "sites": [["Cs", "4a", 0, 0, 0], ["Li", "4c", 0.25, 0.25, 0.25], ["Mo", "4b", 0.5, 0.5, 0.5], ["O", "16e", 0.379, 0.379, 0.379]], "relaxed_in": "r²SCAN", "starting_structure": "a calculated one from the Materials Project"}, "values": {"refractive_index_at_long_wavelengths": 1.68, "electronic_permittivity": 2.84, "refractive_index_at_589_nm": 1.71, "abbe_number": 35, "onset_of_direct_absorption_at_1_per_μm_eV": 6.12, "onset_above_band_gap_eV": 0.14, "onset_of_direct_absorption_at_10_per_μm_eV": 6.12, "direct_absorption_at_589_nm_per_μm": 0, "efficiency_of_an_ideal_solar_cell_0.5_μm_thick_by_direct_absorption_percent": 0.0}, "measured": ["The measured optical gap is 4.2 eV, at an unstated temperature, by an optical measurement, on a single crystal, taken here to be of the form with space group F-43m (Pandey et al., Journal of Crystal Growth, 2022).", "The measured electronic permittivity is 2.47, from refractive indices by prism coupling, on a single crystal (Xu et al., National Science Review, 2020).", "A measured optical gap includes the effect of vibrations, which usually narrow it, by as much as 1 eV in the widest gaps. The exciton's binding lowers it too, and only some calculations include that. It can lie above a calculated one where the gap is indirect or forbidden, or where it is read from a Tauc plot, which depends on the kind of transition that is assumed."], "ground_state": {"method": "r²SCAN", "program": "dft", "energy_above_hull_meV_per_atom": 7, "magnetic_order": "none"}, "notes_on_the_results": {"notes": ["Every transition is moved up by 1.06 eV, which makes the least direct gap 6.12 eV, as in HSE06. The band gap in HSE06 is 5.98 eV, and without phonons nothing is absorbed between the two.", "The transition across r²SCAN's least direct gap, at Γ, is allowed: its Kane energy 2|p|²/m is 1.92 eV, as a mean over polarisations. Several states lie at each end, and the Kane energy is summed over those at one end.", "Up to 13 eV, the mean ε₂, smoothed, has 9 peaks, of which the lowest in energy and the most prominent are 5.5 at 6.3 eV, 3.1 at 8.4 eV, 4.8 at 9.9 eV and 3.7 at 11.5 eV.", "The remaining notes are on the crystal's structure and ground state.", "The crystal lies 7 meV per atom above another structure of this formula, one from OQMD in space group Cc."]}, "run_times": {"this_property": ["HSE06 single point (7 atoms, 4×4×4 k-mesh): 8 s on 16 vCPUs (AMD EPYC).", "r²SCAN single point with independent-particle optics, 2 runs (7 atoms, 5×5×5 k-mesh): 7 s (1 k-point for the optics, 23 empty bands) and 39 s (34 empty bands) on 4 vCPUs (AMD EPYC).", "Together these used 5.2 vCPU-minutes."]}}